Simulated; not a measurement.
{"formula": "BAsO4", "space_group": "I-4", "property": "elastic stiffness", "method": {"name": "r²SCAN, from the stresses under strains of about 1% with the atoms relaxed, at 0 K", "program": "dft", "known_error": "In our tests of r²SCAN on semiconductors and insulators without moments, the bulk modulus was typically 6% from the measured one (167 crystals), and the shear modulus 4%, mostly too high (57)."}, "notes": ["The constants are the independent ones, in Voigt's notation, with x along a and y in the plane of a and b.", "The first three moduli are a polycrystal's, as Hill's means of Reuss's and Voigt's bounds, and they give the sound speeds and the Debye temperature. The hydrostatic bulk modulus is a single crystal's, in the limit of zero pressure. The minimum conductivity is Cahill's estimate of what vibrations alone would carry in the same solid fully disordered, at high temperature, and isn't the crystal's.", "An elastically stable crystal can still have unstable vibrations.", "The remaining notes are on the crystal's structure and ground state.", "The gap in r²SCAN is typically 20 to 30% too narrow, by our tests."], "values": {"bulk_modulus_GPa": 58.2, "shear_modulus_GPa": 47.0, "young_modulus_GPa": 111, "poisson_ratio": 0.18, "elastically_stable": true, "elastic_constants_GPa": {"C11": 126, "C12": -14.6, "C13": 50.1, "C33": 124, "C44": 56.5, "C66": 42.1, "C16": 0.1}, "density_g_per_cm3": 3.63, "hydrostatic_bulk_modulus_GPa": 55.5, "bulk_modulus_bounds_GPa": [55.5, 60.9], "shear_modulus_bounds_GPa": [43.6, 50.5], "universal_anisotropy_index": 0.88, "bulk_over_shear_modulus": 1.24, "young_moduli_along_x_y_z_GPa": [94.8, 94.8, 79.5], "linear_compressibilities_along_x_y_z_per_TPa": [8.36, 8.36, 1.31], "longitudinal_sound_speed_km_per_s": 5.77, "transverse_sound_speed_km_per_s": 3.6, "mean_sound_speed_km_per_s": 3.97, "debye_temperature_K": 525, "minimum_lattice_thermal_conductivity_W_per_m_K": 1.4}, "measured": ["The measured bulk modulus is 49 ± 2 GPa, from lattice parameters under pressure (quoted by Cairns and Goodwin, Physical Chemistry Chemical Physics, 2015).", "Crystals usually soften as they warm, so a modulus that is measured at room temperature tends to lie below the true one at 0 K.", "Measured: density 3.64 g/cm³.", "Measured: density 3.642 g/cm³.", "Measured: density 3.64 g/cm³ (tetragonal, 298 K)."], "structure": {"cell": {"a": 4.486, "c": 6.813}, "sites": [["B", "2a", 0, 0, 0], ["As", "2c", 0, 0.5, 0.25], ["O", "8g", 0.1579, 0.2246, 0.1175]], "relaxed_in": "r²SCAN", "starting_structure": "a measured one from the Crystallography Open Database"}, "ground_state": {"method": "r²SCAN", "program": "dft", "energy_above_hull_meV_per_atom": 0, "magnetic_order": "none"}, "notes_on_the_results": {"notes": ["The remaining notes are on the crystal's structure and ground state.", "An estimate puts this formula's other structure higher. It rests on a stored DFT result in the DFT code's r²SCAN+rVV10, shifted by a fit to the scale of the DFT code's r²SCAN. Only the shift depends on a structure that a learned potential relaxed."]}, "run_times": {"this_property": ["r²SCAN relaxation in a fixed cell for the elastic constants, 3 runs (6 atoms, 300 k-points): from 10 s (1 step) to 46 s (5 steps) on 4 vCPUs, summing to 1.7 min.", "r²SCAN relaxation in a fixed cell for the elastic constants, 2 runs (6 atoms, 300 k-points, 6 steps): 14 to 15 s each on 16 vCPUs (AMD EPYC).", "Together these used 14 vCPU-minutes."]}}